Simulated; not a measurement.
{"formula": "La3AuAl3Sn2", "space_group": "P-62m", "property": "Mössbauer parameters", "of": {"nucleus": "197Au"}, "method": {"name": "r²SCAN", "program": "dft", "known_error": "Those of linear gold(I) were 11 to 38% too small, and those of square-planar gold(III) up to 1.9 mm/s off, most of all where the measured one is near zero."}, "notes": ["Spin–orbit coupling is left out, which can move the gradients at and beside Au and Sn. In our tests it moved some heavy elements' by next to nothing, and Bi's in Bi₂Se₃ by over half.", "The line was fitted to shifts from −1.47 to +2.45 mm/s, so one outside that range may be further off."], "values": {"sites": {"Au": {"isomer_shift_mm_per_s": null, "quadrupole_splitting_mm_per_s": -0.59, "Vzz_1e21_V_per_m2": -5.6, "asymmetry": 0, "Vzz_axis": "along c"}}}, "structure": {"cell": {"a": 7.634, "c": 4.55}, "sites": [["La", "3f", 0.4, 0, 0], ["Au", "1a", 0, 0, 0], ["Al", "3g", 0.783, 0, 0.5], ["Sn", "2d", "1/3", "2/3", 0.5]], "relaxed_in": "r²SCAN", "starting_structure": "a calculated one from the Alexandria database"}, "ground_state": {"method": "r²SCAN", "program": "dft", "energy_above_hull_meV_per_atom": 113, "magnetic_order": "none"}, "notes_on_the_results": {"notes": ["The parameters are for atoms at rest. Velocities are for the γ ray of 77.3 keV. The splitting has the sign of eQVzz, for the ground level's tabulated quadrupole moment Q of +547 mb (Stone, IAEA, INDC(NDS)-0833, 2021).", "At Au the isomer shift comes out as +4.14 mm/s.", "By Löwdin's projections in the DFT code, Au's d orbitals hold 9.51 electrons, and dxy + dx²−y² − (dxz + dyz)/2 − dz² is +0.03, with z along the axis of Vzz. These counts move charge from anions to cations, so they compare only between sites with like neighbours, and to about 0.03 electron. A positive imbalance makes Vzz more positive, but uneven p orbitals, which aren't counted, often outweigh it.", "The isomer shift is against a source in Pt, from the density at the nucleus by a straight line that is fitted to the measured shifts of 12 sites. It misses those by nearly a fifth of their range, so the shift isn't given as a value."]}, "run_times": {"this_property": ["r²SCAN single point with electric field gradients (9 atoms, 2,178 k-points): 3.0 min on 4 vCPUs (Intel Xeon).", "r²SCAN single point with electric field gradients on a coarser k-mesh as a check (9 atoms, 1,134 k-points): 70 s on 4 vCPUs (Intel Xeon).", "r²SCAN single point (9 atoms, 539 k-points): 36 s on 4 vCPUs (AMD EPYC).", "Together these used 19 vCPU-minutes."]}}